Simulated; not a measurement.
{"subject": "Diffusion of one Ir adatom at a B step (with a triangular microfacet) of Cu(111)", "series": ["Adatoms at a B step (with a triangular microfacet) of Cu(111), in which the adatom changes", "Ir adatoms at a B step (with a triangular microfacet) of metals' close-packed faces, in which the substrate's metal changes"], "substrate": "The cell has Cu₉₆ and one adatom, in 10.07 × 11.81 Å at 90°, and is 24.2 Å high. It was cut from the fcc crystal (a = 3.561 Å in r²SCAN+rVV10), with close-packed rows along x, and its lowest 48 atoms are held. The slab is the vicinal (3 3 2) face, whose straight steps have no kinks and lie only five or six rows apart. The clean slab was relaxed in each semilocal method, also from one random shake, which found nothing lower by over 0.02 eV. No other reconstruction was tried, whatever the real face does.", "method": {"r²SCAN+rVV10": "Plane-wave PAW in the DFT code, with a cutoff of 570 eV (the middle of a smooth one), 3 × 3 k-points centred on Γ, Gaussian smearing of 0.15 eV extrapolated to zero, and a dipole correction. Spin is collinear, with a free moment. Each site and saddle is converged to 0.03 eV/Å on DFT's own forces, and each saddle's DFT curvature along its path is negative or nearly zero, unless a doubt says otherwise. Forces had an SCF tolerance of 1e-6 eV an atom, which is looser than the default. Each energy had the default, and the program's search for lower electronic states.", "PBEsol": "Converged in the same way at its own lattice constant (+0.1%), with a cutoff of 420 eV. Its points began at r²SCAN+rVV10's, and it had no search of its own for other sites or paths.", "RPBE": "Converged in the same way at its own lattice constant (+3.2%), with a cutoff of 420 eV. Its points began at r²SCAN+rVV10's, and it had no search of its own for other sites or paths.", "search": "The learned potential PET-MAD-S v1.6.0, corrected to this case's 30 r²SCAN+rVV10 points, proposed the structures. From 17 unlike places it found 5 sites and traced 5 paths between sites, and 1 exchange with one surface atom, of which DFT followed the lowest if it came within about 0.6 eV of the hops. Every energy here is DFT's, but which sites a saddle joins, and the stability of each point in other directions, rest on that corrected potential.", "left_out": "The energies have no zero-point or thermal part, and no spin–orbit coupling. The cell is neutral, and the surface has no defects but those named."}, "known_errors": ["Against 5 measured barriers along steps, r²SCAN+rVV10's median error is 35% (0.27 eV), and against 10 measured Ehrlich–Schwoebel barriers it is 0.15 eV (120% of their mean size), with 0.68 eV the worst. PBEsol's are 39% and 136%, and RPBE's 30% and 98%. Always guessing the median measured value would err by 18% and 0.05 eV (44%), so both miss our marks. It was noticed afterwards that one measured descent probably counts from a trap at the step's brink. Counted so, r²SCAN+rVV10's median error falls to 0.10 eV (85%), which still misses. Real steps have kinks, at which descent can be easier. On flat faces, mostly of metals, r²SCAN+rVV10's barriers have a median error of 26% against 87 measurements, which misses our mark of 20%.", "Against 26 measured adsorption energies of metal atoms, nearly all on metals, r²SCAN+rVV10's median error is 26% (0.53 eV; always guessing the measured median gives 15%), and it binds too strongly in 21. That misses our mark of 10%.", "A harder search from other starts, begun on another potential, was made for 7 random cases of this sort (1 slower one had not ended, and may do worse). It changed none of 27 barriers by over 0.03 eV, and 1 more had a value in only one of the searches. Rearranged structures are only met by chance, and it met one over 0.1 eV below the usual search's lowest in none of those cases.", "In 4 random cases at steps, one more layer with a finer k-mesh and more vacuum changed barriers by a mean of 0.02 eV (4% of their mean size) and at most 0.05 eV, and adsorption energies by a mean of 0.01 eV (1% or less of their mean size) and at most 0.01 eV. It changed one case's Ehrlich–Schwoebel barriers by more, from +0.09 to -0.06 eV by a hop, and from -0.07 to -0.16 by exchange. Wider terraces weren't tried. "], "meanings": "An adsorption energy is from the clean slab and the free atom, and is negative where the atom binds. The terrace's hop runs along the step, between the first and second rows behind the edge's own. A barrier for descending counts from the lowest site at the brink, or from the terrace's if the brink has none. An Ehrlich–Schwoebel barrier is the descent's saddle less that of the terrace's hop. In an exchange the adatom takes the place of an atom of the edge, and pushes it out to the step's foot. Exchange on the terrace and along the foot isn't covered, though on some (100) faces it is the terrace's easier move.", "doubts": ["Some of these results are doubtful; see the notes after them."], "energies_eV": {"barrier for hopping on the terrace": {"r²SCAN+rVV10": 0.082, "PBEsol": 0.124, "RPBE": 0.107}, "barrier for hopping along the step's foot": {"r²SCAN+rVV10": 0.537, "PBEsol": 0.549, "RPBE": 0.485}, "barrier for descending by a hop": {"r²SCAN+rVV10": 0.897, "PBEsol": 1.121, "RPBE": 0.897}, "Ehrlich–Schwoebel barrier, by a hop": {"r²SCAN+rVV10": 0.815, "PBEsol": 0.997, "RPBE": 0.79}, "barrier for descending by exchange": {"r²SCAN+rVV10": 0.042, "PBEsol": 0.069, "RPBE": 0.058}, "Ehrlich–Schwoebel barrier, by exchange": {"r²SCAN+rVV10": -0.041, "PBEsol": -0.055, "RPBE": -0.049}, "energy at the step's foot, from the terrace": {"r²SCAN+rVV10": -1.274, "PBEsol": -1.275, "RPBE": -1.015}, "adsorption energy at the step's foot": {"r²SCAN+rVV10": -5.578, "PBEsol": -6.301, "RPBE": -4.716}, "adsorption energy in the rearranged structure": {"r²SCAN+rVV10": -6.458}}, "agreement_between_methods": ["The barrier for hopping along the step's foot spans 0.064 eV among these 3 methods, or 12% of their mean size.", "The adsorption energy at the step's foot spans 1.585 eV among these 3 methods, or 29% of their mean size.", "Of descent by a hop and descent by exchange, descent by exchange is lower in r²SCAN+rVV10, PBEsol and RPBE.", "They agree on the sign of each energy that more than one of them gives."], "rates_per_second": {"about": "At 25, 100, 250 and 400 °C, for crossing one copy of that saddle from the site that its barrier counts from, by transition-state theory with no tunnelling or recrossing. Every method takes r²SCAN+rVV10's prefactors, which treat the adatom alone, on a held slab, as a quantum harmonic oscillator. The prefactors haven't been checked against measurements, and an error of 0.1 eV in a barrier changes a rate 49-fold at 25 °C and 5.6-fold at 400 °C.", "hopping on the terrace": {"prefactor": "1.9e12, 1.9e12, 1.9e12, 1.9e12 (from vibrations of 1.5, 3.0 and 4.5 THz at the site, and 2.4 and 4.3 THz across the saddle)", "note": "The barrier is under 3 kT from 100 °C in r²SCAN+rVV10, and from 250 °C in PBEsol and RPBE. The motion is then no longer by separate hops, and the rate is only a scale.", "r²SCAN+rVV10": "8.0e10, 1.5e11, 3.1e11, 4.7e11", "PBEsol": "1.6e10, 4.1e10, 1.2e11, 2.3e11", "RPBE": "3.0e10, 7.0e10, 1.8e11, 3.1e11", "fastest_over_slowest": "5.1, 3.7, 2.5, 2.1"}, "hopping along the step's foot": {"prefactor": "2.0e12, 2.0e12, 2.0e12, 2.0e12 (from vibrations of 2.4, 3.5 and 4.0 THz at the site, and 4.0 and 4.2 THz across the saddle)", "r²SCAN+rVV10": "1.7e3, 1.1e5, 1.3e7, 1.9e8", "PBEsol": "1.0e3, 7.6e4, 1.0e7, 1.5e8", "RPBE": "1.2e4, 5.6e5, 4.2e7, 4.6e8", "fastest_over_slowest": "12, 7.3, 4.1, 3"}, "descending by a hop": {"prefactor": "1.9e12, 1.9e12, 1.9e12, 1.9e12 (from vibrations of 1.5, 3.0 and 4.5 THz at the site, and 2.7 and 3.9 THz across the saddle)", "r²SCAN+rVV10": "1.3e-3, 1.5e0, 4.3e3, 3.6e5", "PBEsol": "2.1e-7, 1.4e-3, 3.0e1, 7.7e3", "RPBE": "1.3e-3, 1.5e0, 4.3e3, 3.6e5", "fastest_over_slowest": "6.1e3, 1.1e3, 1.4e2, 48"}, "descending by exchange": {"prefactor": "1.9e12, 1.9e12, 1.9e12, 1.9e12 (assumed to be that for hopping on the terrace, so these rates may be tenfold off or more)", "note": "The barrier is under 3 kT from 25 °C in r²SCAN+rVV10, PBEsol and RPBE. The motion is then no longer by separate hops, and the rate is only a scale.", "r²SCAN+rVV10": "3.8e11, 5.3e11, 7.6e11, 9.4e11", "PBEsol": "1.3e11, 2.3e11, 4.2e11, 5.9e11", "RPBE": "2.0e11, 3.2e11, 5.3e11, 7.1e11", "fastest_over_slowest": "2.9, 2.3, 1.8, 1.6"}}, "sites_and_saddles_in_r²SCAN+rVV10": {"terrace site": {"nearest_neighbours_A": "2 Cu at 2.33, 1 Cu at 2.56, 1 Cu at 2.59", "distance_beyond_the_edge's_row_A": -2.19, "height_over_the_edge's_row_A": 1.79, "most_displaced_atom_of_the_slab": "Cu, by 0.24 Å", "adatom's_Bader_charge_e": -0.44, "adatom's_Hirshfeld_moment_muB": 0.85, "cell's_moment_muB": 0.96, "change_in_the_work_function_eV": -0.12, "atoms_around_the_adatom_A": "Ir 0.00 0.00 0.00; Cu -1.46 0.36 -1.78; Cu 1.46 0.36 -1.78; Cu 0.00 -1.71 -1.90; Cu 0.00 2.26 -1.27; Cu -2.54 -1.80 -2.05; Cu 2.54 -1.80 -2.05; Cu -2.55 2.49 -1.37; Cu 2.55 2.49 -1.37; Cu 0.00 1.47 -3.58"}, "saddle on the terrace": {"energy_over_the_terrace_site_eV": 0.082, "nearest_neighbours_A": "1 Cu at 2.35, 1 Cu at 2.37, 1 Cu at 2.39", "distance_beyond_the_edge's_row_A": -3.53, "height_over_the_edge's_row_A": 1.87, "most_displaced_atom_of_the_slab": "Cu, by 0.13 Å", "adatom's_Bader_charge_e": -0.4, "adatom's_Hirshfeld_moment_muB": 1.17, "cell's_moment_muB": 1.32, "change_in_the_work_function_eV": -0.15, "adatom's_rough_share_of_the_motion_along_the_path": 0.62, "atoms_around_the_adatom_A": "Ir 0.00 0.00 0.00; Cu -1.24 -0.49 -1.94; Cu 0.14 1.82 -1.51; Cu 1.43 -0.46 -1.86; Cu -2.36 1.67 -1.45; Cu 0.11 -2.56 -2.21; Cu 2.64 1.70 -1.49; Cu 0.11 0.65 -3.77; Cu -3.69 -0.44 -1.90"}, "saddle of the descent by a hop": {"energy_over_the_terrace_site_eV": 0.897, "nearest_neighbours_A": "2 Cu at 2.34", "distance_beyond_the_edge's_row_A": 1.01, "height_over_the_edge's_row_A": 1.63, "most_displaced_atom_of_the_slab": "Cu, by 0.11 Å", "adatom's_Bader_charge_e": -0.28, "adatom's_Hirshfeld_moment_muB": 1.69, "cell's_moment_muB": 1.81, "change_in_the_work_function_eV": -0.04, "adatom's_rough_share_of_the_motion_along_the_path": 0.94, "atoms_around_the_adatom_A": "Ir 0.00 0.00 0.00; Cu 1.37 -0.71 -1.76; Cu -1.37 -0.71 -1.76; Cu 0.00 -2.79 -2.06; Cu 0.00 0.47 -3.50; Cu 3.80 -0.71 -1.78; Cu -3.80 -0.71 -1.78; Cu 1.26 2.60 -3.17; Cu -1.26 2.60 -3.17"}, "saddle of the descent by exchange": {"energy_over_the_terrace_site_eV": 0.042, "nearest_neighbours_A": "1 Cu at 2.34, 1 Cu at 2.35, 1 Cu at 2.43", "distance_beyond_the_edge's_row_A": -1.68, "height_over_the_edge's_row_A": 1.83, "most_displaced_atom_of_the_slab": "Cu, by 0.16 Å", "adatom's_Bader_charge_e": -0.41, "adatom's_Hirshfeld_moment_muB": 1.12, "cell's_moment_muB": 1.25, "change_in_the_work_function_eV": -0.11, "adatom's_rough_share_of_the_motion_along_the_path": 0.67, "atoms_around_the_adatom_A": "Ir 0.00 0.00 0.00; Cu 1.40 -0.16 -1.87; Cu -1.40 -0.16 -1.87; Cu 0.00 1.95 -1.46; Cu 0.00 -2.21 -2.05; Cu 2.52 1.97 -1.48; Cu -2.52 1.97 -1.48; Cu 0.00 0.98 -3.70; Cu 2.54 -2.30 -2.19; Cu -2.54 -2.30 -2.19"}, "site at the step's foot": {"energy_over_the_terrace_site_eV": -1.274, "nearest_neighbours_A": "1 Cu at 2.42, 3 Cu at 2.46, 1 Cu at 2.47", "distance_beyond_the_edge's_row_A": 2.15, "height_over_the_edge's_row_A": -0.03, "most_displaced_atom_of_the_slab": "Cu, by 0.14 Å", "adatom's_Bader_charge_e": -0.53, "adatom's_Hirshfeld_moment_muB": 0.0, "change_in_the_work_function_eV": 0.05, "atoms_around_the_adatom_A": "Ir 0.00 0.00 0.00; Cu 0.00 -0.99 -2.21; Cu 1.28 1.21 -1.71; Cu -1.29 1.20 -1.71; Cu 1.26 -2.10 -0.29; Cu -1.27 -2.09 -0.29; Cu 2.52 -0.93 -2.08; Cu -2.52 -0.93 -2.08; Cu 0.00 3.31 -1.35"}, "saddle along the step's foot": {"energy_over_the_terrace_site_eV": -0.737, "nearest_neighbours_A": "1 Cu at 2.33, 1 Cu at 2.35, 2 Cu at 2.53", "distance_beyond_the_edge's_row_A": 2.05, "height_over_the_edge's_row_A": -0.06, "most_displaced_atom_of_the_slab": "Cu, by 0.30 Å", "adatom's_Bader_charge_e": -0.52, "adatom's_Hirshfeld_moment_muB": 0.0, "change_in_the_work_function_eV": 0.04, "adatom's_rough_share_of_the_motion_along_the_path": 0.82, "atoms_around_the_adatom_A": "Ir 0.00 0.00 0.00; Cu 0.00 -2.32 -0.22; Cu 0.00 1.42 -1.87; Cu 1.23 -0.85 -2.04; Cu -1.23 -0.85 -2.04; Cu 2.44 -1.95 -0.23; Cu -2.44 -1.95 -0.23; Cu 2.48 1.25 -1.59; Cu -2.48 1.25 -1.59; Cu 1.28 3.43 -1.33; Cu -1.28 3.43 -1.33; Cu 0.00 -3.08 -2.50; Cu 0.00 0.18 -4.00"}, "rearranged structure": {"energy_over_the_terrace_site_eV": -2.155, "nearest_neighbours_A": "1 Cu at 2.48, 1 Cu at 2.49, 1 Cu at 2.50, 1 Cu at 2.51, 1 Cu at 2.52, 3 Cu at 2.53", "distance_beyond_the_edge's_row_A": 0.04, "height_over_the_edge's_row_A": 0.03, "most_displaced_atom_of_the_slab": "Cu, by 2.52 Å, with its neighbours 1 Cu at 2.40, 2 Cu at 2.44, 1 Ir at 2.49, 1 Cu at 2.50 Å", "adatom's_Bader_charge_e": -0.62, "adatom's_Hirshfeld_moment_muB": 0.0, "change_in_the_work_function_eV": 0.05, "atoms_around_the_adatom_A": "Ir 0.00 0.00 0.00; Cu 0.00 -1.05 -2.25; Cu -1.26 2.13 0.31; Cu 1.28 1.18 -1.80; Cu -1.25 -2.15 -0.31; Cu 2.52 -0.03 0.01; Cu 1.27 -2.17 -0.30; Cu -2.53 0.00 0.03; Cu -1.27 1.14 -1.87; Cu 2.52 -1.03 -2.21; Cu -2.52 -1.03 -2.22; Cu 0.01 3.30 -1.41"}}, "clean_surface": {"work_function_eV": {"r²SCAN+rVV10": 4.74, "PBEsol": 4.77, "RPBE": 4.43}}, "free_atom": {"moment_muB": {"r²SCAN+rVV10": 3.0, "PBEsol": 3.0, "RPBE": 3.0}}, "notes_on_the_results": {"doubts": ["The search met a structure in which the atom has gone beneath the surface, or displaced or reacted with its atoms, and which is 0.88 eV lower in r²SCAN+rVV10. So any barriers are those of a metastable adatom. In r²SCAN+rVV10 that structure is the exchange's end."]}, "run_times": ["r²SCAN+rVV10 relaxation of a bulk metal in the DFT code (1 atoms): 8 s on 8 vCPUs (AMD EPYC).", "r²SCAN+rVV10 relaxation of a clean slab (96 atoms): 491 s on 16 vCPUs (AMD EPYC).", "search for sites and paths on the learned potential PET-MAD-S v1.6.0 (97 atoms): 410 s on 8 vCPUs (Intel Xeon).", "r²SCAN+rVV10 single points that steer the search in the DFT code, 5 runs (97 atoms): 420 to 535 s each on 16 vCPUs (AMD EPYC).", "search for sites and paths on the learned potential PET-MAD-S v1.6.0, corrected to the DFT points so far, 3 runs (97 atoms): 218 to 740 s each on 8 vCPUs (AMD EPYC, Intel Xeon).", "r²SCAN+rVV10 points that settle a minimum, and its search for lower states, in the DFT code, 2 runs (97 atoms): 1,087 to 2,174 s each on 16 vCPUs (Intel Xeon).", "convergence of a site or saddle in the DFT code, with no result as it ran out of memory, 6 runs: 866 to 3,940 s each on 16 vCPUs (AMD EPYC, Intel Xeon).", "r²SCAN+rVV10 points that settle a saddle, and its search for lower states, in the DFT code, 4 runs (97 atoms): 784 to 2,482 s each on 32 vCPUs (AMD EPYC, AMD EPYC 9755, Intel Xeon).", "r²SCAN+rVV10 points that settle a minimum, and its search for lower states, in the DFT code, 2 runs (97 atoms): 1,140 to 1,645 s each on 32 vCPUs (AMD EPYC 9755).", "r²SCAN+rVV10 points that settle a saddle, and its search for lower states, in the DFT code (97 atoms): 2,992 s on 16 vCPUs (AMD EPYC).", "r²SCAN+rVV10 single point of a clean slab, with the search for lower states, in the DFT code (96 atoms): 861 s on 16 vCPUs (AMD EPYC).", "r²SCAN+rVV10 states of a free atom in the DFT code (1 atoms): 242 s on 8 vCPUs (AMD EPYC).", "r²SCAN+rVV10 single points for the adatom's vibrations in the DFT code, 5 runs (97 atoms): 603 to 4,350 s each on 16 vCPUs (AMD EPYC, AMD EPYC 9755, Intel Xeon).", "PBEsol relaxation of a bulk metal in the DFT code (1 atoms): 7 s on 8 vCPUs (AMD EPYC).", "PBEsol relaxation of a clean slab, 2 runs (96 atoms): 31 to 380 s each on 16 vCPUs (AMD EPYC).", "PBEsol single point of a clean slab, with the search for lower states, in the DFT code (96 atoms): 314 s on 16 vCPUs (AMD EPYC).", "PBEsol states of a free atom in the DFT code (1 atoms): 30 s on 8 vCPUs (AMD EPYC).", "PBEsol points that settle a minimum, and its search for lower states, in the DFT code, 2 runs (97 atoms): 629 to 722 s each on 16 vCPUs (AMD EPYC, Intel Xeon 6975P-C).", "PBEsol points that settle a saddle, and its search for lower states, in the DFT code, 5 runs (97 atoms): 913 to 1,612 s each on 16 vCPUs (AMD EPYC, Intel Xeon, Intel Xeon Platinum 8488C).", "RPBE relaxation of a bulk metal in the DFT code (1 atoms): 6 s on 8 vCPUs (AMD EPYC).", "RPBE relaxation of a clean slab, 2 runs (96 atoms): 41 to 372 s each on 16 vCPUs (AMD EPYC).", "RPBE single point of a clean slab, with the search for lower states, in the DFT code (96 atoms): 398 s on 16 vCPUs (AMD EPYC).", "RPBE states of a free atom in the DFT code (1 atoms): 49 s on 8 vCPUs (AMD EPYC).", "RPBE points that settle a minimum, and its search for lower states, in the DFT code, 2 runs (97 atoms): 641 to 3,049 s each on 16 vCPUs (Intel Xeon).", "RPBE points that settle a saddle, and its search for lower states, in the DFT code, 5 runs (97 atoms): 1,226 to 1,562 s each on 16 vCPUs (AMD EPYC, Intel Xeon)."]}